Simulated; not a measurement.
{"formula": "Ga2Si2O7", "space_group": "P2_1/c", "property": "a calculation that gave no result", "of": {"calculation": "the study of a defect", "settings": {"put": "Yb", "on": "Ga", "light": true}}, "method": {"name": "the study of a defect, for the crystal as relaxed in r²SCAN", "program": "VASP 6.6.1"}, "notes": ["The remaining notes are on the crystal's structure and ground state.", "The gap in r²SCAN is typically 20 to 30% too narrow, by our tests."], "caution": "The crystal's structure or ground state is in some doubt; see the notes after the results.", "structure": {"cell": {"a": 4.74, "b": 9.414, "c": 5.525, "beta": 102.31}, "sites": [["Ga", "4e", 0.3486, 0.1823, 0.6462], ["Si", "4e", 0.152, 0.6014, 0.3321], ["O", "2a", 0, 0, 0], ["O", "4e", 0.1029, 0.2091, 0.3102], ["O", "4e", 0.2991, 0.5085, 0.1506], ["O", "4e", 0.4044, 0.7018, 0.502]], "relaxed_in": "r²SCAN", "starting_structure": "a calculated one from the Alexandria database"}, "ground_state": {"method": "r²SCAN", "program": "our DFT code", "energy_above_hull_meV_per_atom": 32, "magnetic_order": "none"}, "notes_on_the_results": {"notes": ["Its levels aren't settled, since at a charge of +1 and −1 a run didn't finish or didn't settle.", "The remaining notes are on the crystal's structure and ground state.", "Learned potentials relaxed some other structures of this formula and put them higher, and DFT didn't calculate them, so one may still be lower."]}, "run_times": {"this_calculation": ["Our DFT code, r²SCAN single point (22 atoms, 40 k-points): 8 s on 4 vCPUs (Intel Xeon 6975P-C).", "Our DFT code, HSE06 single point with band energies (22 atoms, 24 k-points, bands at 3 k-points): 76 s on 16 vCPUs (AMD EPYC).", "Our DFT code, r²SCAN single point with band energies (22 atoms, 90 k-points, bands at 4 k-points): 5 s on 16 vCPUs (AMD EPYC).", "Our DFT code, r²SCAN DFPT Γ-point phonons, permittivity and Born charges with their ground state (22 atoms, 40 k-points, further k-points of its own for the field's response): 28 s on 16 vCPUs (AMD EPYC)."]}}